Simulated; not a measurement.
{"film": "amorphous Ga₂O₃", "gas": "Ne", "method": "Plane-wave PAW DFT in VASP 6.6.1, at Γ, in fixed periodic cells with one neutral molecule or atom of the gas. The learned potential PET-MAD-S 1.6, with D3, proposed the sites and paths, and chose the optimiser's steps. Any structure here was then relaxed on r²SCAN+rVV10's own forces, with a cutoff of 400 eV and VASP's standard PAW datasets for most non-metals. Those settings also gave the vibrations, and leave multiple bonds such as N₂'s about 1% too long. Energies are single points at those structures, with more accurate datasets and a cutoff of 600 eV, in r²SCAN+rVV10, rev-vdW-DF2, PBE0-D3(BJ) and r²SCAN. The last lacks long-range dispersion, and any of them may prefer another site or path than the first's. Spin is assumed to be absent. Energies have no zero-point or thermal term, unless they say so.", "cells": "The film is modelled by 6 periodic cells, with no surface, which were chosen from 8 for a low energy and a wide gap. First the learned potential PET-MAD-S 1.6 quenched them from the melt at a median of about 50 K/ps, with springs to keep hot anions from pairing. r²SCAN, in an earlier build of our DFT code, then aged each by keeping whichever of over 100 local disturbances lowered it, and r²SCAN+rVV10 relaxed it to zero stress. This case tried 5 of them, with their atoms relaxed again in VASP.", "check_against_measurements": "This case has no verdict of its own. r²SCAN+rVV10's medians, with zero-point energy, were compared with measurements by marks that were set beforehand. For He, Ne, H₂, O₂, Ar and N₂ in plain, melt-quenched amorphous SiO₂ they're 0.07 eV from silica glass's heats of solution on average, and five bind too strongly. That passes the mark of 0.1 eV, but is 64% of their mean size, so it shows little more than that they're small. SiO₂ of ordinary density that was built by bond switching does the same.", "known_errors": "These are in r²SCAN+rVV10, with percentages of the values' mean size. A case's cells scatter by 0.12 eV (33%) on average, as a standard deviation, so a median of five is itself rough. In cells of 22 films, nearly all of light elements, eight k-points, relaxing at the final settings, or single points in a second code (our DFT code) each moved the value by at most 0.006 eV (under 2%) on average, as did eight copies of the cell with one molecule, in the learned potential. A harder search from another seed found a site more than 0.05 eV lower in 1 of 30 cells, by 0.38 eV (57% of that one).", "film_alone": {"atoms_in_a_cell": {"Ga": 42, "O": 63}, "density_g_per_cm3": 5.38, "median_gap_at_Γ_eV": {"r²SCAN+rVV10": 2.44, "rev-vdW-DF2": 1.9, "PBE0-D3(BJ)": 4.38, "r²SCAN": 2.48}}, "definitions": "A cell's energy of solution is that of moving one molecule or atom from the vacuum to the lowest site found in that cell, and is negative where it binds. The gas has to stay whole, with no new covalent bond, though it may bind to a metal's ion, and H₂O, NH₃, HF and H₂ to any cation. The potential relaxed it from dozens of starts in each cell, and r²SCAN+rVV10 from the lowest few of those. A real film also has rare sites that cells so small lack, which could hold the first of a gas more tightly. The gas's vibrations are harmonic, with the film held. One whose force constant is negative or under 0.05 eV/Å² is listed as soft, and is raised to that wherever it's used. The film's strain energy is that of its atoms as they stand, with the gas taken away, minus the relaxed film's. Two of the film's atoms count as bonded up to 0.33 Å beyond their covalent radii's sum, but not a metal to a metal, Si or Ge, nor two cations that only share an edge. A bond is listed as broken or made only if their distance also changes by more than 0.5 Å.", "cells_with_a_value": 5, "median_energy_of_solution_eV": {"r²SCAN+rVV10": 0.11, "rev-vdW-DF2": 0.32, "PBE0-D3(BJ)": 0.28, "r²SCAN": 0.26}, "methods_with_dispersion_agree": {"on_the_sign": true, "spread_eV": 0.21, "as_a_percent_of_r²SCAN+rVV10's": 191}, "r²SCAN+rVV10's_median_with_the_gas's_zero-point_energy_eV": 0.14, "by_cell": {"cell 1": {"energy_above_the_free_gas_eV": {"r²SCAN+rVV10": -0.11, "rev-vdW-DF2": 0.03, "PBE0-D3(BJ)": 0.04, "r²SCAN": 0.03}, "r²SCAN+rVV10": {"zero-point_energy_above_the_free_gas's_eV": 0.02, "gas's_wavenumbers_per_cm": [70, 120, 140], "nearest_contacts_Å": "Ne···O 2.78, Ne···O 2.81, Ne···O 2.83, Ne···O 2.89, Ne···O 2.94, Ne···O 2.96", "gas's_Bader_charge": -0.03, "from_its_centre_to_the_untouched_film's_nearest_atom_Å": 2.72, "film's_largest_move_Å": "O 0.07", "film's_strain_energy_eV": 0.01, "film's_bonds_changed": "none", "film's_atoms_within_4_Å_of_that_centre": "O -2.40 -0.63 -1.26; O 0.91 2.29 1.36; O 1.59 -2.33 0.24; O 0.71 -1.49 -2.37; O 1.99 -0.20 2.15; O 1.15 2.16 -1.66; Ga 2.24 -1.72 -1.37; Ga -0.74 2.04 2.28; O -2.46 1.27 1.50; O -0.82 0.27 3.04; Ga -3.11 0.61 -0.18; Ga 0.62 -0.76 3.23; Ga 0.99 3.35 -0.20; Ga -2.86 -2.19 -0.46; O 3.38 -0.31 -1.47; O -3.05 -1.64 1.36; Ga 2.58 1.68 2.17; Ga 2.64 -2.02 1.82; Ga 2.82 1.38 -2.14; Ga -0.37 -3.06 -2.35; Ga 0.28 2.08 -3.32; O -1.60 -3.45 -1.03; Ga -2.64 -0.24 2.99"}}, "cell 2": {"energy_above_the_free_gas_eV": {"r²SCAN+rVV10": 0.06, "rev-vdW-DF2": 0.26, "PBE0-D3(BJ)": 0.21, "r²SCAN": 0.2}, "r²SCAN+rVV10": {"zero-point_energy_above_the_free_gas's_eV": 0.03, "gas's_wavenumbers_per_cm": [140, 160, 170], "nearest_contacts_Å": "Ne···O 2.57, Ne···O 2.65, Ne···O 2.67, Ne···Ga 2.73, Ne···O 2.77, Ne···O 2.79", "gas's_Bader_charge": -0.04, "from_its_centre_to_the_untouched_film's_nearest_atom_Å": 2.45, "film's_largest_move_Å": "O 0.20", "film's_strain_energy_eV": 0.05, "film's_bonds_changed": "none", "film's_atoms_within_4_Å_of_that_centre": "O 2.47 0.61 0.36; O -0.05 0.50 -2.60; O -1.29 1.59 1.71; Ga -1.35 -2.37 0.11; O 0.48 -2.73 0.10; O -1.76 -1.44 1.62; O -2.32 -1.55 -1.18; Ga -1.85 -0.25 -2.40; O 1.02 -1.59 2.48; O 0.24 3.02 -0.75; Ga -0.54 2.25 -2.17; Ga -2.57 0.22 1.92; Ga -0.75 3.10 0.76; O 2.31 -1.41 -1.97; O -2.30 1.57 -2.00; O -3.47 0.48 0.29; Ga 1.20 -2.94 -1.57; Ga 1.01 -0.76 -3.33; O -0.01 -2.26 -2.82; Ga -0.17 1.58 3.26; O 1.11 2.82 2.00; Ga 2.65 2.30 1.10; Ga 3.44 0.14 -1.39; Ga 3.40 -0.67 1.31; Ga -0.78 -1.79 3.21; Ga 1.54 -3.21 1.66; O -1.43 0.01 3.67"}}, "cell 3": {"energy_above_the_free_gas_eV": {"r²SCAN+rVV10": 0.35, "rev-vdW-DF2": 0.57, "PBE0-D3(BJ)": 0.54, "r²SCAN": 0.5}, "r²SCAN+rVV10": {"zero-point_energy_above_the_free_gas's_eV": 0.03, "gas's_wavenumbers_per_cm": [100, 190, 240], "nearest_contacts_Å": "Ne···O 2.46, Ne···O 2.46, Ne···O 2.54, Ne···O 2.85, Ne···O 2.85, Ne···Ga 2.88", "gas's_Bader_charge": -0.05, "from_its_centre_to_the_untouched_film's_nearest_atom_Å": 2.28, "film's_largest_move_Å": "Ga 0.27", "film's_strain_energy_eV": 0.12, "film's_bonds_changed": {"made": {"Ga–O": 1}}, "film's_atoms_within_4_Å_of_that_centre": "O -0.33 -2.32 0.75; O 1.60 1.71 0.75; O -1.97 1.04 -1.22; O -0.73 -1.56 -2.27; O 2.55 -0.25 -1.24; Ga 1.15 -0.70 -2.55; Ga 0.60 -1.65 2.30; Ga 0.17 2.79 0.74; Ga -2.30 -0.77 -1.61; O -0.68 -0.32 2.84; O 0.72 1.06 -2.71; O -1.23 2.16 1.72; O 2.26 -0.85 1.88; Ga -0.73 1.95 -2.26; Ga 0.18 -2.99 -0.86; Ga -2.23 0.60 2.28; Ga 2.91 1.41 -0.55; O -0.21 3.24 -1.00; O -2.75 -1.97 -0.35; Ga 2.63 1.02 2.20; Ga -2.05 -2.61 1.46; O 1.48 -2.58 -2.12; Ga -3.16 2.17 -0.29; O -3.08 -1.17 2.14"}}, "cell 4": {"energy_above_the_free_gas_eV": {"r²SCAN+rVV10": 0.11, "rev-vdW-DF2": 0.32, "PBE0-D3(BJ)": 0.28, "r²SCAN": 0.26}, "r²SCAN+rVV10": {"zero-point_energy_above_the_free_gas's_eV": 0.03, "gas's_wavenumbers_per_cm": [130, 150, 200], "nearest_contacts_Å": "Ne···O 2.54, Ne···O 2.56, Ne···O 2.70, Ne···O 2.73, Ne···O 2.81, Ne···O 2.82", "gas's_Bader_charge": -0.04, "from_its_centre_to_the_untouched_film's_nearest_atom_Å": 2.41, "film's_largest_move_Å": "O 0.13", "film's_strain_energy_eV": 0.05, "film's_bonds_changed": "none", "film's_atoms_within_4_Å_of_that_centre": "O 1.58 -1.35 1.47; O -0.95 0.05 -2.38; O -1.10 1.32 2.09; O 0.53 2.65 -0.37; O -2.81 0.08 -0.03; O -1.31 -2.40 -0.70; O 2.17 0.67 -1.76; Ga 0.12 -1.66 2.51; Ga -0.41 2.75 1.19; O -1.67 -1.42 2.15; Ga 2.25 2.05 -0.54; Ga 0.75 0.54 -2.99; Ga -2.62 0.22 1.83; Ga -0.75 -1.85 -2.52; O 2.61 1.58 1.17; Ga 2.21 0.25 2.43; O 0.65 -0.03 3.47; Ga -2.97 -1.93 0.08; O -2.01 2.83 -1.35; Ga -1.92 1.58 -2.80; O 0.98 -1.40 -3.33; Ga 2.51 -2.83 0.85; Ga -0.42 -3.87 0.07; O -0.09 2.34 -3.14; O 3.55 -1.79 -0.42"}}, "cell 5": {"energy_above_the_free_gas_eV": {"r²SCAN+rVV10": 0.29, "rev-vdW-DF2": 0.54, "PBE0-D3(BJ)": 0.43, "r²SCAN": 0.44}, "r²SCAN+rVV10": {"zero-point_energy_above_the_free_gas's_eV": 0.03, "gas's_wavenumbers_per_cm": [100, 150, 260], "nearest_contacts_Å": "Ne···O 2.43, Ne···O 2.51, Ne···O 2.59, Ne···O 2.74, Ne···O 2.79, Ne···O 2.81", "gas's_Bader_charge": -0.04, "from_its_centre_to_the_untouched_film's_nearest_atom_Å": 2.24, "film's_largest_move_Å": "O 0.27", "film's_strain_energy_eV": 0.13, "film's_bonds_changed": "none", "film's_atoms_within_4_Å_of_that_centre": "O 2.28 -0.81 0.24; O -1.53 -0.24 -1.97; O -2.37 0.03 1.05; O -1.12 2.42 0.60; O 0.40 -1.43 2.37; O 1.82 1.10 1.84; Ga 2.66 1.01 0.13; Ga 0.57 2.45 1.41; Ga -2.89 0.20 -0.72; Ga -0.36 0.70 -3.01; O 1.71 2.61 -0.18; O -0.18 2.35 -2.18; Ga -2.05 1.57 2.00; Ga 2.22 -1.50 1.96; O 0.85 -0.72 -3.23; O -0.45 1.73 2.92; O -0.49 -3.00 -1.76; Ga -1.49 3.02 -1.09; Ga -0.56 -2.95 1.91; Ga -1.98 -2.03 -2.21; Ga -0.18 0.05 3.63; O 3.37 0.73 -1.58; Ga 3.04 -2.27 -0.58; O -2.38 -2.62 1.49; O -2.89 1.99 -1.65; O -3.40 -1.63 -1.11"}}}, "run_times": ["r²SCAN+rVV10 relaxation and vibrations of the free gas, in VASP (1 atoms): 50 s on 16 vCPUs (AMD EPYC).", "single points in r²SCAN+rVV10, then rev-vdW-DF2, then r²SCAN, then PBE0-D3(BJ), in VASP, 16 runs (1 to 106 atoms): 209 to 4,579 s each on 16 vCPUs (AMD EPYC, Intel Xeon).", "r²SCAN+rVV10 relaxation of the film alone, in VASP, 9 runs (105 atoms): 362 to 1,696 s each on 16 vCPUs (AMD EPYC, Intel Xeon).", "the search for sites and paths with the learned potential PET-MAD-S 1.6, 5 runs (106 atoms): 1,378 to 9,421 s each on 16 vCPUs (AMD EPYC).", "r²SCAN+rVV10 relaxation of the gas at a site, in VASP, 12 runs (106 atoms): 284 to 715 s each on 16 vCPUs (AMD EPYC, Intel Xeon).", "r²SCAN+rVV10 search for the saddle at a top, in VASP, 32 runs (106 atoms): 616 to 8,777 s each on 16 vCPUs (AMD EPYC, Intel Xeon).", "r²SCAN+rVV10 relaxations from both sides of the highest top, in VASP, 5 runs (106 atoms): 1,985 to 4,984 s each on 16 vCPUs (AMD EPYC, Intel Xeon).", "single points in r²SCAN+rVV10, in VASP, 10 runs (105 atoms): 428 to 1,889 s each on 16 vCPUs (AMD EPYC, Intel Xeon).", "r²SCAN+rVV10 vibrations of the gas in the held film, in VASP, 10 runs (106 atoms): 600 to 1,286 s each on 16 vCPUs (AMD EPYC, Intel Xeon)."]}